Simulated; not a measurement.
{"material": "amorphous SiO₂/largely crystalline HfO₂ with an oxide layer of 75% Tb and 25% Y", "family": "dipole layers between amorphous silica and largely crystalline hafnia", "design": {"dopant": "Tb", "codopant": "Y", "share": 25}, "added_cations_1e14_per_cm2": {"Tb": 5.44, "Y": 1.81}, "method": "Learned potentials made this structure. NEP89 quenched the two films, and PET-MAD relaxed them, and then, with every mass set to 25 u, melted the middle of the stack at 5000 K, held it at 3200 K for 4.5 ps, cooled it to 1400 K in 9 ps and then to 100 K, and relaxed it. r²SCAN in our DFT code at 500 eV (PAW, Γ point, dipole correction) then relaxed it for up to 12 steps, towards 0.12 eV/Å. Atoms tagged 0 stayed where the potentials put them, and those tagged 2 moved as one body. The undoped stacks' and crystalline oxides' values were calculated beforehand in our DFT code, with the same PAW files. A threshold shift is the vacuum step of a blank, which is the same stack with a layer of HfO₂, less this stack's. The learned potential is poor for open 4f shells, so it melted Y in place of Tb, and only the DFT relaxation tells the two apart. There Tb is trivalent, with its 4f electrons held in the core, so their levels are left out of the gap.", "check_against_measurements": "This method missed its check: for six elements, differences between mean shifts were 0.32 V off, where 0.25 was allowed and predicting no change gives 0.44. That supports a large change's direction, and not its size. The other quantities are unchecked. No measured shift was compared for Tb. Measured with Y alone, in other stacks: −0.14 V for 0.1 nm of its oxide, and −0.22 V for 0.7 nm (Zheng et al., IEEE Transactions on Electron Devices, 2022).", "limits": "There is no silicon channel, gate metal or fixed charge, and the layer was put at the interface by hand. The potentials have no explicit long-range electrostatics. PET-MAD's energies favour large dipoles more than r²SCAN's do, so it probably exaggerates differences between layers. The slab's free faces can set its gap. The melt's height is fixed by an assumed volume for each oxide, which the added thickness mostly repeats.", "note": "This is one small glass. Its step scatters from glass to glass by 0.6 to 1.2 V, depending on the layer, so only the mean of many is a prediction. A state's shares are as our DFT code divides it among the atoms, and another division would give other shares.", "caution": "Some of these results are doubtful; see the notes after them.", "zero_of_the_shifts": "The blank only adds HfO₂ to HfO₂, which should shift nothing, yet its vacuum step lies 0.26 ± 0.05 V from that of the stack with no layer, for an unknown cause. So the zero of these shifts is unsure by about that much, and those from the blank were mostly more negative than the measured ones.", "threshold_shift_of_all_cells_V": {"mean": -0.45, "standard_error": 0.07, "cells": 126, "mean_from_the_stack_with_no_layer": -0.193}, "r2SCAN": {"vacuum_step_hafnia_less_silica_eV": -0.831, "slab_gap_eV": 4.413, "highest_filled_state_shares": {"O": 0.95, "Si": 0.0, "Hf": 0.03, "Tb": 0.02, "Y": 0.0}, "lowest_empty_state_shares": {"O": 0.62, "Si": 0.12, "Hf": 0.08, "Tb": 0.08, "Y": 0.09}, "threshold_shift_V": -1.172, "largest_force_left_eV_per_angstrom": 0.116, "dopants": {"Tb": {"effective_coordination_number": 5.77, "oxygen_bond_angstrom": 2.287, "share_of_its_oxygens_on_Si": 0.39, "share_of_its_oxygens_on_Hf": 0.81}, "Y": {"effective_coordination_number": 5.0, "oxygen_bond_angstrom": 2.225, "share_of_its_oxygens_on_Si": 0.7, "share_of_its_oxygens_on_Hf": 0.5}}, "Si_O_Si_bridges": 40, "oxygens_on_one_Si": 16, "O_O_bonds": 0}, "structure_from_the_learned_potentials": {"cell_angstrom": [10.5, 10.5, 30.0], "elements": "O O Si O Si Si Si O O O O Si O O O O O O O Si O Si O Si O Si Si O O Si O Si O O O O O Si O O Si O Si Si O O Si O O O O Si Si O O O Si O Si O O O O O O O O Si O Si Si O Hf O O Hf O Hf O O Hf O Hf O O O O O Hf Hf O O Hf O O O O Hf O O Hf O O O O O O O Hf Hf O O O O Hf O Hf O Hf Hf O O Hf Hf Hf O O Hf O O Hf O Hf O O O O Hf O Hf O O O O Tb O Tb O O Tb O O O O O O Y Tb O Tb O O Tb Y", "tags": "01110001101101101001010101101101101111000100010111111011000110001001110122111111122221211221121121211211112212212122222112221121222221112211212111111111111111111111", "positions_angstrom": [[1.367, 3.552, 9.291], [3.989, 6.727, 13.093], [6.692, 5.148, 9.938], [8.768, 6.604, 12.708], [2.68, 0.043, 7.496], [1.785, 3.06, 7.794], [7.221, 2.867, 6.18], [7.501, 1.731, 13.921], [0.993, 1.227, 10.634], [1.906, 1.447, 7.728], [6.744, 0.452, 11.609], [4.089, 6.529, 11.479], [5.672, 4.278, 8.883], [2.631, 6.791, 15.568], [6.813, 7.72, 13.883], [3.459, 10.0, 8.842], [3.434, 3.912, 13.328], [0.466, 3.497, 6.869], [2.461, 7.602, 8.821], [10.361, 2.579, 17.585], [6.526, 1.433, 5.778], [6.759, 6.713, 15.159], [8.234, 2.994, 7.532], [7.699, 9.973, 10.781], [9.153, 5.465, 6.802], [8.039, 8.024, 12.886], [10.424, 9.826, 13.685], [6.089, 9.77, 7.012], [8.884, 9.288, 13.477], [6.338, 1.172, 13.0], [8.081, 5.749, 9.12], [0.261, 10.286, 10.808], [1.23, 3.59, 11.923], [5.876, 3.805, 6.392], [5.366, 0.194, 13.865], [9.186, 0.094, 10.877], [5.485, 5.958, 10.794], [1.711, 2.667, 10.636], [10.291, 7.312, 8.115], [7.688, 7.738, 7.59], [4.943, 3.433, 7.703], [3.246, 9.416, 14.669], [8.811, 6.591, 7.923], [9.366, 3.856, 6.649], [3.839, 0.305, 6.348], [3.841, 8.086, 10.941], [5.399, 0.698, 6.745], [3.29, 2.487, 10.972], [10.35, 5.449, 11.053], [1.296, 6.09, 13.152], [2.732, 5.666, 11.005], [1.326, 5.294, 11.765], [9.015, 5.16, 11.993], [5.242, 8.067, 8.802], [7.655, 4.61, 11.202], [9.746, 3.066, 16.168], [3.756, 8.474, 9.374], [8.5, 3.417, 5.26], [6.584, 8.789, 8.18], [5.428, 2.438, 12.512], [9.713, 1.407, 18.511], [1.533, 9.385, 7.199], [3.312, 3.668, 7.493], [7.314, 9.8, 9.229], [3.887, 1.288, 15.85], [0.505, 9.265, 9.592], [5.182, 1.82, 7.935], [3.889, 0.395, 14.505], [0.153, 0.846, 14.138], [3.836, 2.603, 12.52], [1.046, 8.33, 8.378], [3.065, 1.374, 13.387], [8.454, 9.595, 23.206], [4.956, 0.53, 24.733], [10.254, 3.814, 18.736], [2.257, 7.715, 13.952], [1.454, 9.297, 21.068], [6.71, 8.33, 17.42], [8.499, 9.352, 21.104], [3.534, 1.354, 18.806], [3.198, 2.614, 20.621], [10.201, 5.463, 22.924], [1.449, 4.344, 23.21], [3.204, 0.207, 22.921], [3.202, 5.454, 22.915], [8.013, 7.062, 16.166], [10.204, 0.212, 22.913], [8.29, 9.539, 17.332], [4.922, 5.174, 19.114], [6.703, 6.93, 24.306], [1.451, 0.529, 24.734], [4.666, 4.292, 17.063], [8.386, 0.008, 19.353], [1.449, 2.971, 24.684], [5.182, 9.588, 17.406], [1.388, 1.6, 20.55], [4.948, 2.972, 24.688], [3.34, 2.719, 17.151], [3.201, 2.928, 22.728], [8.464, 6.826, 20.712], [6.694, 2.641, 20.573], [8.45, 5.783, 24.74], [2.337, 3.758, 15.736], [1.376, 2.036, 17.469], [4.933, 6.675, 20.714], [3.316, 9.242, 19.161], [10.202, 8.186, 22.727], [6.702, 8.184, 22.723], [6.656, 7.752, 20.73], [10.203, 6.933, 24.312], [4.953, 5.781, 24.729], [6.65, 4.009, 19.075], [10.204, 2.936, 22.726], [8.512, 1.531, 20.8], [3.203, 6.928, 24.303], [3.203, 8.18, 22.719], [10.204, 1.679, 24.308], [6.704, 0.211, 22.916], [6.704, 1.677, 24.311], [5.007, 0.011, 19.395], [8.537, 4.068, 21.01], [8.454, 0.529, 24.734], [1.452, 9.594, 23.205], [3.203, 1.677, 24.312], [10.187, 2.708, 20.665], [4.888, 4.05, 20.955], [8.452, 8.224, 24.679], [3.199, 7.891, 20.624], [4.952, 8.222, 24.677], [8.455, 2.971, 24.681], [4.952, 4.34, 23.209], [6.704, 5.459, 22.918], [8.453, 4.346, 23.211], [6.556, 5.152, 14.781], [4.936, 1.504, 20.894], [1.448, 6.824, 20.716], [1.455, 8.223, 24.678], [4.954, 9.594, 23.205], [4.962, 9.263, 21.099], [10.238, 7.998, 20.61], [1.455, 5.782, 24.735], [10.199, 6.695, 18.585], [6.698, 2.932, 22.73], [1.372, 4.081, 21.055], [3.411, 8.324, 17.032], [3.336, 6.601, 18.696], [1.47, 5.38, 19.173], [0.524, 8.635, 14.64], [9.378, 4.123, 13.215], [1.08, 2.831, 14.222], [1.482, 9.201, 17.195], [6.685, 1.193, 19.059], [0.719, 9.584, 12.223], [6.562, 6.668, 18.711], [3.149, 3.893, 19.027], [10.115, 9.329, 19.118], [4.063, 5.141, 15.054], [8.424, 5.343, 19.149], [5.452, 7.191, 16.045], [10.081, 8.308, 16.963], [7.563, 8.481, 11.408], [6.742, 9.158, 19.323], [1.503, 0.051, 18.94], [8.057, 3.513, 14.773]]}, "structure_after_r2SCAN": {"cell_angstrom": [10.5, 10.5, 30.0], "elements": "O O Si O Si Si Si O O O O Si O O O O O O O Si O Si O Si O Si Si O O Si O Si O O O O O Si O O Si O Si Si O O Si O O O O Si Si O O O Si O Si O O O O O O O O Si O Si Si O Hf O O Hf O Hf O O Hf O Hf O O O O O Hf Hf O O Hf O O O O Hf O O Hf O O O O O O O Hf Hf O O O O Hf O Hf O Hf Hf O O Hf Hf Hf O O Hf O O Hf O Hf O O O O Hf O Hf O O O O Tb O Tb O O Tb O O O O O O Y Tb O Tb O O Tb Y", "tags": "01110001101101101001010101101101101111000100010111111011000110001001110122111111122221211221121121211211112212212122222112221121222221112211212111111111111111111111", "positions_angstrom": [[1.367, 3.552, 9.291], [3.936, 6.68, 13.036], [6.694, 5.141, 9.928], [8.824, 6.483, 12.719], [2.68, 0.043, 7.496], [1.785, 3.06, 7.794], [7.221, 2.867, 6.18], [7.465, 1.572, 13.878], [0.998, 1.2, 10.614], [1.906, 1.447, 7.728], [6.708, 0.205, 11.634], [4.071, 6.493, 11.433], [5.672, 4.278, 8.883], [2.538, 6.713, 15.452], [6.748, 7.608, 13.668], [3.459, 10.0, 8.842], [3.532, 3.865, 13.194], [0.466, 3.497, 6.869], [2.461, 7.602, 8.821], [10.298, 2.51, 17.384], [6.526, 1.433, 5.778], [6.696, 6.626, 14.968], [8.234, 2.994, 7.532], [7.748, 9.875, 10.765], [9.153, 5.465, 6.802], [8.062, 7.901, 12.785], [10.358, 9.74, 13.63], [6.089, 9.77, 7.012], [8.82, 9.201, 13.412], [6.3, 1.001, 12.97], [8.081, 5.749, 9.12], [0.249, 10.277, 10.8], [1.255, 3.541, 11.888], [5.876, 3.805, 6.392], [5.296, 0.064, 13.825], [9.18, 0.111, 10.868], [5.487, 5.952, 10.774], [1.725, 2.627, 10.602], [10.291, 7.312, 8.115], [7.688, 7.738, 7.59], [4.943, 3.433, 7.703], [3.128, 9.357, 14.537], [8.811, 6.591, 7.923], [9.366, 3.856, 6.649], [3.839, 0.305, 6.348], [3.831, 8.065, 10.931], [5.399, 0.698, 6.745], [3.307, 2.437, 10.873], [10.335, 5.352, 10.969], [1.246, 6.014, 13.059], [2.722, 5.633, 10.927], [1.318, 5.229, 11.676], [9.027, 5.064, 11.942], [5.242, 8.067, 8.802], [7.641, 4.56, 11.173], [9.718, 3.025, 15.956], [3.756, 8.474, 9.374], [8.5, 3.417, 5.26], [6.584, 8.789, 8.18], [5.434, 2.265, 12.409], [9.637, 1.306, 18.236], [1.533, 9.385, 7.199], [3.312, 3.668, 7.493], [7.314, 9.8, 9.229], [3.808, 1.215, 15.729], [0.505, 9.265, 9.592], [5.182, 1.82, 7.935], [3.803, 0.319, 14.393], [0.09, 0.743, 14.106], [3.852, 2.52, 12.427], [1.046, 8.33, 8.378], [3.03, 1.311, 13.262], [8.387, 9.52, 22.991], [4.889, 0.455, 24.518], [10.172, 3.736, 18.524], [2.179, 7.642, 13.85], [1.382, 9.234, 20.845], [6.639, 8.277, 17.209], [8.43, 9.286, 20.888], [3.465, 1.3, 18.624], [3.14, 2.544, 20.423], [10.135, 5.388, 22.709], [1.383, 4.269, 22.995], [3.137, 0.132, 22.706], [3.136, 5.379, 22.7], [7.943, 6.968, 15.973], [10.137, 0.137, 22.698], [8.212, 9.468, 17.116], [4.865, 5.106, 18.936], [6.637, 6.855, 24.091], [1.385, 0.454, 24.519], [4.632, 4.227, 16.893], [8.32, -0.062, 19.134], [1.382, 2.896, 24.469], [5.132, 9.545, 17.194], [1.316, 1.555, 20.356], [4.882, 2.897, 24.473], [3.286, 2.68, 16.988], [3.135, 2.853, 22.513], [8.391, 6.761, 20.502], [6.641, 2.567, 20.367], [8.384, 5.708, 24.525], [2.293, 3.732, 15.585], [1.319, 1.995, 17.267], [4.862, 6.604, 20.527], [3.254, 9.191, 18.965], [10.136, 8.11, 22.512], [6.636, 8.109, 22.508], [6.58, 7.685, 20.522], [10.137, 6.858, 24.097], [4.886, 5.706, 24.514], [6.574, 3.929, 18.873], [10.137, 2.861, 22.511], [8.469, 1.465, 20.564], [3.137, 6.852, 24.088], [3.136, 8.105, 22.504], [10.138, 1.604, 24.093], [6.638, 0.136, 22.701], [6.637, 1.602, 24.096], [4.945, -0.048, 19.195], [8.463, 4.003, 20.797], [8.388, 0.454, 24.519], [1.386, 9.519, 22.99], [3.137, 1.602, 24.097], [10.128, 2.658, 20.47], [4.827, 3.98, 20.758], [8.386, 8.149, 24.464], [3.127, 7.824, 20.416], [4.886, 8.147, 24.462], [8.388, 2.896, 24.467], [4.886, 4.264, 22.994], [6.637, 5.384, 22.703], [8.387, 4.271, 22.996], [6.494, 5.061, 14.602], [4.881, 1.432, 20.698], [1.38, 6.76, 20.51], [1.388, 8.148, 24.463], [4.888, 9.518, 22.99], [4.906, 9.191, 20.885], [10.168, 7.927, 20.404], [1.388, 5.707, 24.52], [10.133, 6.634, 18.39], [6.631, 2.857, 22.516], [1.299, 4.032, 20.839], [3.348, 8.27, 16.873], [3.274, 6.546, 18.51], [1.404, 5.317, 18.95], [0.434, 8.512, 14.539], [9.378, 3.981, 13.126], [0.946, 2.772, 14.152], [1.418, 9.16, 16.994], [6.62, 1.126, 18.852], [0.686, 9.526, 12.186], [6.479, 6.602, 18.513], [3.101, 3.834, 18.836], [10.038, 9.248, 18.901], [4.021, 5.103, 14.923], [8.35, 5.284, 18.93], [5.385, 7.109, 15.839], [10.015, 8.228, 16.773], [7.749, 8.322, 11.252], [6.678, 9.09, 19.107], [1.425, -0.004, 18.742], [7.959, 3.402, 14.639]]}, "notes_on_the_results": {"known_limit": "Where our DFT code holds a lanthanide's 4f shell in the core, it uses pslibrary's PAW files with an added f projector. That projector was set by agreement with VASP, so a repeat in VASP isn't wholly independent. "}, "run_times": ["melt and quench of 2 cells with the learned potential PET-MAD, 64 runs (164 atoms): 2,499 to 4,549 s each on 4 vCPUs (AMD EPYC, Intel Xeon).", "r²SCAN relaxation in our DFT code, 127 runs (164 atoms): 147 to 1,082 s each on 16 vCPUs (AMD EPYC, Intel Xeon).", "HSE06 single point in our DFT code, 4 runs (164 atoms): 562 to 1,181 s each on 16 vCPUs (AMD EPYC, Intel Xeon)."]}